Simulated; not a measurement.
{"formula": "Ba2YV3O8", "space_group": "Pmmm", "property": "band gap", "method": {"name": "HSE06, without phonons or spin–orbit coupling", "program": "dft", "known_error": "In our tests on seven magnetic oxides of Ti or V, HSE06's gap was 0.9 to 2.2 eV wider than the measured one."}, "notes": ["Whether the gap is direct is judged in the zone of the magnetic cell, which is twice as large as the crystal's primitive cell and folds its bands.", "HSE06 can hold up moments and open a false gap in a compound that is really a metal, as many with one d electron or a mixed valence are.", "The remaining notes are on the crystal's structure and ground state.", "r²SCAN+U can choose the wrong magnetic order, or give one to a crystal that really has none."], "caution": "The crystal's structure or ground state is in some doubt; see the notes after the results.", "structure": {"cell": {"a": 3.843, "b": 4.055, "c": 11.725}, "sites": [["Ba", "2q", 0, 0, 0.3347], ["Y", "1a", 0, 0, 0], ["V", "1h", 0.5, 0.5, 0.5], ["V", "2t", 0.5, 0.5, 0.1599], ["O", "1d", 0.5, 0, 0.5], ["O", "1g", 0, 0.5, 0.5], ["O", "2r", 0, 0.5, 0.1144], ["O", "2s", 0.5, 0, 0.1227], ["O", "2t", 0.5, 0.5, 0.3157]], "relaxed_in": "r²SCAN+U (U = 1 eV on V)", "starting_structure": "a calculated one from the Materials Project"}, "values": {"band_gap_eV": 0.96, "gap_type": "indirect", "least_direct_gap_eV": 1.0, "sizes_of_the_largest_moments_within_atomic_spheres_μB": {"V": 1.44}}, "ground_state": {"method": "r²SCAN+U", "program": "dft", "energy_above_hull_meV_per_atom": 38, "band_gap_eV": 0.0, "magnetic_order": "antiferromagnetic"}, "notes_on_the_results": {"notes": ["The structure was relaxed as a metal's, since r²SCAN+U leaves it no gap.", "The remaining notes are on the crystal's structure and ground state.", "The crystal's relaxation began in space group Cmmm with 28 atoms in the primitive cell, and ended within 0.03 Å of the higher symmetry of space group Pmmm.", "The lowest calculated mixture of competing phases rests on the fitted energy of V, with which that metal's compounds are usually off by 0.1 eV for each of its atoms, and seldom by over 0.3. Alloys and other metal-rich compounds of V are left out in r²SCAN+U, and one of them might lower the mixture.", "The crystal comes out as a metal with its U, which suits insulators: a U favours moments, and an order of charges or orbitals that would open a gap can be missed."]}, "run_times": {"this_property": ["HSE06 single point with band energies, 3 runs (28 atoms, 75 k-points, spin-polarised): from 78 s (bands at 4 k-points) to 2.0 min (bands at 5 k-points) on 32 vCPUs (AMD EPYC), summing to 5.1 min.", "PBEsol+U single point, 2 runs (28 atoms, 9 k-points, spin-polarised): 11 to 13 s each on 4 vCPUs (AMD EPYC).", "PBEsol+U search for the lowest filling of the orbitals (28 atoms, 9 k-points, spin-polarised, light settings): 99 s on 4 vCPUs (AMD EPYC).", "Together these used 2.8 vCPU-hours."]}}